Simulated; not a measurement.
{"title": "Electromigration: the electrons' wind on dissolved Pt as it jumps into a vacancy of Rh", "method": "Plane-wave PAW DFT, at 570 eV with a Fermi–Dirac smearing of 0.1 eV and no spin–orbit coupling, in a cell of 64 sites at the cold lattice. r²SCAN relaxed this named jump's ends, from shaken starts, and its path, by a nudged elastic band of five images, and searched its start and top for lower electronic states. Other routes through the crystal weren't searched here. On a spline through that band, and with no further relaxation, 9 images (half of them by symmetry) gave self-consistent Hamiltonians on 5×5×5 k-points, which the program projected on s, p and d orbitals on 2×2×2. The highest energy is that of a parabola through the top three. The wind is from our own script, and not from that program. It sets each Hamiltonian into the infinite crystal, solves for the scattered waves at the Fermi level (broadened by 0.06 eV) to all orders, fills them as a current would with one relaxation time for all, and sums their work on the atom and its yielding neighbours. Between images it interpolates the Hamiltonians by a cubic, and takes more points of that wherever the force peaks. PBEsol, RPBE and LAK take the same path, scaled to each one's own volume of the crystal, and start from the same spin state. This is a jump in the bulk, whereas atoms in a thin line mostly move along its boundaries and faces. LAK's energies aren't given.", "our tests": "From cells of 64 sites to ones of 108 or 125, r²SCAN's K changed by 1 to 11% for the own atoms of Al, Cu and Mo, by 9 µΩ·cm (over half of a value near zero) for Rh's, and by 40% for Ni in NiAl. From about 100 sites to twice as many, it changed by 7% for that jump and by 4% for one of Al in CuAl2. Twice as many images changed it by 2% or less for Mn in Cu and Nb in Al3Nb, by 3 and 12 µΩ·cm (17% and nearly all, of values near zero) for Ir in IrAl and Rh in RhSi, and by 6 to 48% for Co in Cu, Rh, Ir, W and Co2Si, whose electronic state seems to switch on the way. A band of 11 images changed it by at most 5% in five crooked jumps, and twice the broadening raised Mo's by 11%. On unrelaxed jumps in PBEsol, a rough second route through the program's own linear response gave the force at the top within about 15% in Cu and Al and 35% in Mo. The single relaxation time is untested, and matters most where electrons and holes nearly cancel.", "lab check": "This method missed its lab check. Against 14 firmly measured effective charges times resistivities, nearly all in noble or simple metals, the main method had the wrong sign in 1 (sodium, whose cold cell distorted), and erred by a factor of 1.7 on average, with a wrong sign counted as tenfold. Against 14 less certain ones it had the wrong sign in 4, and the factor was 3.3. In transition metals its sign was wrong in 3 of 4. Most measurements include the direct force, and laboratories differ severalfold. We found none for Ru, Mo, Rh, Ir, W or a compound.", "host": {"formula": "Rh", "structure": "fcc", "space group": "Fm-3m (225)", "a, b and c in r²SCAN, Å": [3.802, 3.802, 3.802]}, "jump": {"sites": "from the Rh site to another", "length, Å": 2.69, "in units of a, b and c": [0.0, 0.5, 0.5]}, "result": {"about": "K is the current's work over the whole jump, divided by the jump's length, the charge e and the current density. It's negative where the atom is pushed along the electrons' flow, towards the anode, and K over the metal's resistivity is the wind's part of this jump's effective charge Z*. The field's direct force isn't in it. An element's measured Z* combines all the jumps that carry it through the crystal, and a solute's also has the flow of vacancies around it.", "the wind's coefficient K, in µΩ·cm, for a current along the jump": {"r²SCAN": -19, "PBEsol": -17, "RPBE": -17, "LAK": -22}, "K with the Fermi level 0.05 eV lower and higher, in r²SCAN": [-21, -18], "direction": "The direction is uncertain, as a value lies within 20 µΩ·cm of zero or changes sign with the Fermi level. K's real sign may be the opposite, since this method often had the wrong sign against the few, uncertain measurements in transition metals.", "the size of its mean force at 10 MA/cm², in r²SCAN, eV/µm": 0.019, "the highest energy over the start, with no current, eV": {"r²SCAN": 1.7, "PBEsol": 1.83, "RPBE": 1.56}, "rates": {"about": "The common logarithm of (kT/h) exp(−E/kT), per second, for this jump once the vacancy is there, with the highest energy as E. The prefactor is assumed, so it may be a power of ten or two off. In our tests, larger cells changed such barriers by up to 7%, or by up to about 2.5 powers of ten at 105 °C.", "105 °C": {"r²SCAN": -9.8, "PBEsol": -11.5, "RPBE": -7.9}, "400 °C": {"r²SCAN": 0.4, "PBEsol": -0.6, "RPBE": 1.5}}}, "along the path, in r²SCAN": {"the atom's progress along the jump at each image, Å": [0.06, 0.33, 0.64, 0.99, 1.34, 1.69, 2.04, 2.36, 2.63], "energy at each image, eV": [0.0, 0.24, 0.86, 1.51, 1.7, 1.51, 0.86, 0.24, 0.0], "K in each stretch between images, µΩ·cm": [-96, -29, 36, -9, -9, 36, -29, -95], "its nearest atoms in r²SCAN, Å": {"at the start": ["4 Rh at 2.67", "2 Rh at 2.69", "4 Rh at 2.72", "1 Rh at 2.77"], "at the top": ["4 Rh at 2.51", "4 Rh at 2.91"]}, "the whole defect's resistivity, µΩ·cm per at.%": {"by our script, with Ziman's formula, along the jump": {"at the start": 3.28, "at the middle image": 5.52}, "at the start, as a mean over directions": {"by that formula": 3.27, "by the program's own solver, in r²SCAN": 3.24}}}, "series": ["The electrons' wind on dissolved Pt in conductors for wiring", "The electrons' wind on atoms that jump 2.69 Å into a vacancy of Rh"], "structures, in r²SCAN": {"crystal": {"primitive vectors, Å": [[0.0, 1.9011, 1.9011], [1.9011, 0.0, 1.9011], [1.9011, 1.9011, 0.0]], "atoms, Å": ["Rh 0 0 0"], "supercell, in primitive vectors": [[4, 0, 0], [0, 4, 0], [0, 0, 4]]}, "the jump's two sites, Å": [[0.0, 0.0, 0.0], [0.0, 1.9011, 1.9011]], "the atom and its nearest at the start, from its first site": ["Pt 0 0.039 0.039", "Rh 1.903 1.917 0.013", "Rh 1.903 0.013 1.917", "Rh -1.903 0.014 1.918", "Rh -1.903 1.917 0.014", "Rh 0 -1.894 1.916", "Rh 0 1.916 -1.894", "Rh -1.908 -1.904 0.001", "Rh -1.907 0.001 -1.904", "Rh 1.908 0.001 -1.905", "Rh 1.908 -1.905 0", "Rh 0 -1.917 -1.917", "Rh 0 0.016 3.791", "Rh 0 3.79 0.015", "Rh -3.799 0.001 0.001", "Rh 3.8 0.001 0.001", "Rh 0 -3.8 -0.001", "Rh 0 -0.001 -3.8"], "the atom and its nearest at the top, from its first site": ["Pt 0 0.95 0.95", "Rh 2.081 1.943 -0.043", "Rh 2.082 -0.043 1.943", "Rh -2.081 -0.042 1.944", "Rh -2.081 1.944 -0.042", "Rh 0 1.865 -1.812", "Rh -0.001 -1.813 1.866", "Rh 0 0.036 3.714", "Rh 0 3.715 0.035", "Rh -1.889 -1.866 -0.001", "Rh -1.89 -0.001 -1.865", "Rh 1.889 3.767 1.902", "Rh 1.89 1.902 3.766", "Rh 1.89 -1.866 -0.001", "Rh -1.89 1.902 3.767", "Rh -1.889 3.767 1.902", "Rh 1.89 -0.001 -1.866", "Rh 0 -1.867 -1.867", "Rh 0 3.768 3.768"]}, "run_times": ["r²SCAN relaxation of the perfect crystal (1 atoms): 4 s on 8 vCPUs (AMD EPYC).", "r²SCAN relaxations and nudged elastic band in the DFT code (63 atoms): 3,646 s on 16 vCPUs (Intel Xeon).", "r²SCAN single points along a jump, with their models in local orbitals, in the DFT code (63 atoms): 1,320 s on 16 vCPUs (Intel Xeon 6975P-C).", "PBEsol stresses of the perfect crystal, for its volume, in the DFT code (1 atoms): 6 s on 8 vCPUs (AMD EPYC).", "PBEsol single points along a jump, with their models in local orbitals, in the DFT code (63 atoms): 878 s on 16 vCPUs (Intel Xeon).", "RPBE stresses of the perfect crystal, for its volume, in the DFT code (1 atoms): 6 s on 8 vCPUs (AMD EPYC).", "RPBE single points along a jump, with their models in local orbitals, in the DFT code (63 atoms): 791 s on 16 vCPUs (Intel Xeon 6975P-C).", "LAK stresses of the perfect crystal, for its volume, in the DFT code (1 atoms): 7 s on 8 vCPUs (AMD EPYC).", "LAK single points along a jump, with their models in local orbitals, in the DFT code (63 atoms): 978 s on 16 vCPUs (Intel Xeon 6975P-C).", "r²SCAN residual resistivity in the DFT code (63 atoms): 162 s on 16 vCPUs (Intel Xeon 6975P-C)."]}